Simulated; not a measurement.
{"formula": "HfZrO4", "space_group": "I4_1md", "property": "surface energy and band edges", "of": {"face": "(1 0 1)", "terminations": ["2 O, with 2 O at 0.31 Å and HfZr3 at 0.90 Å beneath it as cut", "2 O, with 2 O at 0.31 Å and Hf3Zr at 0.89 Å beneath it as cut"]}, "method": {"name": "r²SCAN on a slab, with HSE06 for the band edges that are marked so", "program": "dft", "known_error": "In our tests on ten faces, ionisation energies were on average 0.4 eV off in HSE06 and 0.8 in r²SCAN, and up to 1.1 and 1.7 too low (MgO), and seven faces' affinities 0.3 and 0.4 eV off on average, and up to 0.9 and 1.2; the surface energy is untested."}, "notes": ["The band edges are the crystal's own, and leave out the face's states in the gap, which either side may hold.", "The cut breaks 8.8 Hf–O (2.06 to 2.40 Å) and 8.8 Zr–O (2.07 to 2.40 Å) bonds per nm², for the two new faces together.", "The slab's two sides differ, so its energy and stress are their means, and any pair of numbers is in the order of the terminations.", "The slab is bare and stoichiometric. A learned potential (PET-OMat) chose its cut and starting positions, from which r²SCAN relaxed it, with its middle held. A reconstruction may have been missed.", "The values leave out spin–orbit coupling.", "The remaining notes are on the crystal's structure and ground state.", "The gap in r²SCAN is typically 20 to 30% too narrow, by our tests."], "values": {"mean_surface_energy_J_per_m2": 1.31, "ionisation_energy_eV": [7.51, 7.61], "electron_affinity_eV": [2.69, 2.78], "ionisation_energy_hse06_eV": [8.18, 8.28], "electron_affinity_hse06_eV": [2.26, 2.35], "filled_surface_states_above_valence_top_eV": 0.53, "mean_tensile_surface_stress_averaged_over_directions_N_per_m": 4.8, "outer_atoms_move_out_from_slab_middle_A": [{"O": -0.06}, {"O": -0.06}]}, "structure": {"cell": {"a": 7.178, "c": 10.43}, "sites": [["Hf", "8b", 0, 0.2502, 0], ["Zr", "8b", 0, 0.2498, 0.499], ["O", "4a", 0, 0, 0.0969], ["O", "4a", 0, 0, 0.3484], ["O", "4a", 0, 0, 0.5986], ["O", "4a", 0, 0, 0.8471], ["O", "16c", 0.2482, 0.2511, 0.1512]], "relaxed_in": "r²SCAN", "starting_structure": "a calculated one from the Materials Project", "slab": {"atoms": 72, "thickness_A": 17.7, "surface_cell": {"a": 7.18, "b": 7.28, "gamma": 119.5}}}, "ground_state": {"method": "r²SCAN", "program": "dft", "energy_above_hull_meV_per_atom": 37, "magnetic_order": "none"}, "notes_on_the_results": {"notes": ["Another cut of this face gives 1.31 J/m², as the mean of its two sides.", "The remaining notes are on the crystal's structure and ground state.", "The crystal's relaxation began in space group Cm with 24 atoms in the primitive cell, and ended within 0.03 Å of the higher symmetry of space group I4_1md."]}, "run_times": {"this_property": ["The learned potential PET-OMat, first guess at the structure, which DFT may not use (24 atoms): 17 s on 4 vCPUs (AMD EPYC).", "The learned potential PET-OMat, screening and relaxations of candidate slabs, 3 runs (at most 128 atoms): from 2.5 min (1 face) to 8.1 min (13 faces) on 16 vCPUs (AMD EPYC), summing to 17 min.", "r²SCAN single point, 13 runs (cell with vacuum): from 11 s (48 atoms, 9 k-points) to 2.9 min (144 atoms, 9 k-points) on 16 vCPUs, summing to 10 min.", "r²SCAN single point, 6 runs: from 21 s (48 atoms, 4 k-points, cell with vacuum) to 98 s (24 atoms, 45 k-points) on 4 vCPUs (Intel Xeon), summing to 4.7 min.", "r²SCAN relaxation in a fixed cell, 8 runs (9 k-points, cell with vacuum): from 17 s (48 atoms, 6 steps) to 11 min (144 atoms, 8 steps) on 16 vCPUs, summing to 21 min.", "r²SCAN single point with band energies, 4 runs (9 k-points, cell with vacuum): from 41 s (72 atoms, bands at 13 k-points) to 3.4 min (144 atoms, bands at 15 k-points) on 16 vCPUs, summing to 6.6 min.", "r²SCAN single point with band energies, 2 runs (24 atoms, bands at 1 k-point): 23 s (24 k-points) and 26 s (3×3×3 k-mesh) on 4 vCPUs (Intel Xeon).", "HSE06 single point with band energies (24 atoms, 24 k-points, bands at 3 k-points): 28 s on 16 vCPUs (AMD EPYC).", "HSE06 single point, 4 runs (cell with vacuum): from 31 s to 77 s (both of those: 48 atoms, 4 k-points) on 16 vCPUs, summing to 3.8 min.", "Together these used 16 vCPU-hours.", "These runs were for 4 cuts of its faces together."]}}